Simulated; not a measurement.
{"formula": "BaSnOS", "space_group": "Pbcm", "property": "Bader charges", "method": {"name": "r²SCAN+rVV10, with Bader's analysis of the density", "program": "our DFT code", "known_error": "In our tests on over 100 crystals, our DFT code's and VASP's mean charges of an element differed by 0.01 e in the median, and by about 0.3 e at most, in perchlorates, where our DFT code's match a calculation with all the electrons."}, "notes": ["A Bader charge is not an oxidation state: in a salt it's usually smaller, and in an alloy it also counts how the atoms share the space.", "Our own script averages the atoms' charges, and gives any maximum of the density on a bond between two like atoms of a non-metal or metalloid to those atoms.", "The values leave out spin–orbit coupling.", "The remaining notes are on the crystal's structure and ground state.", "The gap in r²SCAN+rVV10 is typically 20 to 30% too narrow, by our tests."], "values": {"mean_charges_e": {"Ba": 1.51, "Sn": 1.11, "O": -1.36, "S": -1.26}, "mean_basin_volumes_Å3": {"Ba": 27.3, "Sn": 29.1, "O": 15.5, "S": 31.6}}, "structure": {"cell": {"a": 5.634, "b": 12.519, "c": 5.863}, "sites": [["Ba", "4d", 0.1821, 0.1056, 0.25], ["Sn", "4d", 0.4049, 0.8324, 0.25], ["O", "4c", 0.4057, 0.25, 0], ["S", "4d", 0.3052, 0.4883, 0.25]], "relaxed_in": "r²SCAN+rVV10", "starting_structure": "a calculated one from the Open Quantum Materials Database"}, "ground_state": {"method": "r²SCAN+rVV10", "program": "our DFT code", "energy_above_hull_meV_per_atom": 65, "magnetic_order": "none"}, "notes_on_the_results": {"notes": ["The remaining notes are on the crystal's structure and ground state.", "The crystal's relaxation began in space group Pbca with 32 atoms in the primitive cell, and ended within 0.03 Å of the higher symmetry of space group Pbcm."]}, "run_times": {"this_property": ["Our DFT code, r²SCAN+rVV10 single point with Bader charges (16 atoms, 100 k-points): 16 s on 16 vCPUs (AMD EPYC)."]}}